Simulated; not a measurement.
{"formula": "Mg48Si34O85(OH)62", "space_group": "Pm", "property": "a calculation that gave no result", "of": "relaxed structure and ground state", "method": {"name": "vdW-DF3-opt2", "program": "VASP 6.6.1", "in_general": "The crystal is relaxed with density functional theory in VASP, a plane-wave PAW code, using vdW-DF3-opt2, a nonlocal van der Waals functional, with spin. DFT starts from a learned potential's guess (PET-MAD or PET-OMat) where that lies near the starting structure, and from the starting structure too where the guess goes far. A few collinear magnetic orders are tried wherever a moment survives, and the relaxation keeps the starting symmetry unless such an order lowers it. All this is at 0 K, for perfectly ordered crystals, without zero-point energy, spin–orbit coupling or a Hubbard U. VASP gives the energies, forces and stresses, and our own optimiser moves the atoms and the cell, with the stress corrected for the finite cutoff."}, "notes": ["Its times may leave out other runs that it had begun."], "structure": {"relaxed_in": null, "starting_structure": "a measured one from the Crystallography Open Database", "before_relaxation": {"space_group": "Pm", "cell": {"a": 7.263, "b": 9.251, "c": 43.505, "beta": 91.32}, "sites": [["Mg", "1a", 0, 0, 0], ["Mg", "1a", 0.0065, 0, 0.2498], ["Mg", "1a", 0.0219, 0, 0.1245], ["Mg", "1a", 0.8448, 0, 0.6256], ["Mg", "1a", 0.8573, 0, 0.5014], ["Mg", "1a", 0.8692, 0, 0.7502], ["Mg", "1a", 0.9219, 0, 0.3759], ["Mg", "1a", 0.9344, 0, 0.8756], ["Mg", "1b", 0.0139, 0.5, 0.0623], ["Mg", "1b", 0.0186, 0.5, 0.1872], ["Mg", "1b", 0.8453, 0.5, 0.5637], ["Mg", "1b", 0.8519, 0.5, 0.6878], ["Mg", "1b", 0.8815, 0.5, 0.4389], ["Mg", "1b", 0.8974, 0.5, 0.813], ["Mg", "1b", 0.9692, 0.5, 0.3127], ["Mg", "1b", 0.9721, 0.5, 0.9379], ["Mg", "2c", 0.0014, 0.3338, 0.2498], ["Mg", "2c", 0.0011, 0.3336, 0.9999], ["Mg", "2c", 0.014, 0.1661, 0.0622], ["Mg", "2c", 0.0161, 0.1661, 0.1872], ["Mg", "2c", 0.0194, 0.3332, 0.1244], ["Mg", "2c", 0.8447, 0.3335, 0.6253], ["Mg", "2c", 0.8459, 0.1667, 0.5635], ["Mg", "2c", 0.8517, 0.1667, 0.6877], ["Mg", "2c", 0.8559, 0.3336, 0.5012], ["Mg", "2c", 0.8681, 0.3334, 0.75], ["Mg", "2c", 0.8794, 0.1657, 0.4388], ["Mg", "2c", 0.8963, 0.166, 0.8128], ["Mg", "2c", 0.921, 0.3336, 0.376], ["Mg", "2c", 0.9345, 0.3334, 0.8757], ["Mg", "2c", 0.9686, 0.1669, 0.3129], ["Mg", "2c", 0.9715, 0.1661, 0.9382], ["H", "1a", 0.1405, 0, 0.5445], ["H", "1a", 0.1405, 0, 0.6676], ["H", "1a", 0.1755, 0, 0.4204], ["H", "1a", 0.1815, 0, 0.7905], ["H", "1a", 0.2265, 0, 0.9153], ["H", "1a", 0.2555, 0, 0.2949], ["H", "1a", 0.2765, 0, 0.0413], ["H", "1a", 0.2845, 0, 0.1673], ["H", "1a", 0.5725, 0, 0.5842], ["H", "1a", 0.5845, 0, 0.7096], ["H", "1a", 0.5985, 0, 0.4579], ["H", "1a", 0.6355, 0, 0.8355], ["H", "1a", 0.6605, 0, 0.3304], ["H", "1a", 0.6875, 0, 0.9601], ["H", "1a", 0.7175, 0, 0.206], ["H", "1a", 0.7265, 0, 0.0832], ["H", "1b", 0.1325, 0.5, 0.6066], ["H", "1b", 0.1525, 0.5, 0.4822], ["H", "1b", 0.1535, 0.5, 0.729], ["H", "1b", 0.2105, 0.5, 0.8528], ["H", "1b", 0.2135, 0.5, 0.3575], ["H", "1b", 0.2605, 0.5, 0.9781], ["H", "1b", 0.2765, 0.5, 0.2302], ["H", "1b", 0.2845, 0.5, 0.1045], ["H", "1b", 0.5745, 0.5, 0.6464], ["H", "1b", 0.5785, 0.5, 0.521], ["H", "1b", 0.6095, 0.5, 0.7728], ["H", "1b", 0.6285, 0.5, 0.3937], ["H", "1b", 0.6535, 0.5, 0.8976], ["H", "1b", 0.6925, 0.5, 0.2674], ["H", "1b", 0.7105, 0.5, 0.0217], ["H", "1b", 0.7255, 0.5, 0.145], ["H", "2c", 0.2295, 0.3324, 0.9156], ["H", "2c", 0.2495, 0.3331, 0.295], ["H", "2c", 0.2625, 0.1679, 0.9787], ["H", "2c", 0.2785, 0.333, 0.0418], ["H", "2c", 0.2795, 0.1669, 0.2303], ["H", "2c", 0.2815, 0.333, 0.1671], ["H", "2c", 0.2845, 0.1688, 0.1042], ["H", "2c", 0.5745, 0.1671, 0.5208], ["H", "2c", 0.5755, 0.3332, 0.5842], ["H", "2c", 0.5765, 0.1661, 0.6468], ["H", "2c", 0.5835, 0.3339, 0.7097], ["H", "2c", 0.5995, 0.332, 0.4584], ["H", "2c", 0.6035, 0.1664, 0.7729], ["H", "2c", 0.6245, 0.167, 0.3941], ["H", "2c", 0.6355, 0.3321, 0.8356], ["Si", "2c", 0.2237, 0.1664, 0.6068], ["Si", "2c", 0.2259, 0.3341, 0.5465], ["Si", "2c", 0.2276, 0.334, 0.6672], ["Si", "2c", 0.2363, 0.1654, 0.487], ["Si", "2c", 0.2411, 0.1661, 0.7277], ["Si", "2c", 0.2642, 0.3342, 0.4275], ["Si", "2c", 0.2656, 0.3336, 0.7876], ["Si", "2c", 0.3015, 0.1654, 0.8468], ["Si", "2c", 0.3011, 0.1663, 0.3674], ["Si", "2c", 0.5653, 0.1646, 0.9033], ["Si", "2c", 0.5739, 0.3353, 0.3224], ["Si", "2c", 0.605, 0.3339, 0.9627], ["Si", "2c", 0.6117, 0.1656, 0.2631], ["Si", "2c", 0.624, 0.1663, 0.0222], ["Si", "2c", 0.6313, 0.3332, 0.2032], ["Si", "2c", 0.6352, 0.3326, 0.0825], ["Si", "2c", 0.6374, 0.1655, 0.1428], ["O", "1a", 0.0028, 0, 0.5445], ["O", "1a", 0.0045, 0, 0.6676], ["O", "1a", 0.0376, 0, 0.4204], ["O", "1a", 0.0417, 0, 0.7905], ["O", "1a", 0.0889, 0, 0.9153], ["O", "1a", 0.116, 0, 0.2949], ["O", "1a", 0.1405, 0, 0.0413], ["O", "1a", 0.1491, 0, 0.1673], ["O", "1a", 0.3033, 0, 0.6045], ["O", "1a", 0.3166, 0, 0.4851], ["O", "1a", 0.3227, 0, 0.7249], ["O", "1a", 0.3697, 0, 0.8394], ["O", "1a", 0.3748, 0, 0.3688], ["O", "1a", 0.4905, 0, 0.9124], ["O", "1a", 0.5205, 0, 0.2613], ["O", "1a", 0.5505, 0, 0.1436], ["O", "1a", 0.5535, 0, 0.0225], ["O", "1a", 0.7071, 0, 0.5842], ["O", "1a", 0.7215, 0, 0.7096], ["O", "1a", 0.7366, 0, 0.4579], ["O", "1a", 0.7726, 0, 0.8355], ["O", "1a", 0.7987, 0, 0.3304], ["O", "1a", 0.8263, 0, 0.9601], ["O", "1a", 0.856, 0, 0.206], ["O", "1a", 0.8641, 0, 0.0832], ["O", "1b", 0.0136, 0.5, 0.4822], ["O", "1b", 0.0164, 0.5, 0.729], ["O", "1b", 0.0731, 0.5, 0.8528], ["O", "1b", 0.0749, 0.5, 0.3575], ["O", "1b", 0.1242, 0.5, 0.9781], ["O", "1b", 0.1383, 0.5, 0.2302], ["O", "1b", 0.1491, 0.5, 0.1045], ["O", "1b", 0.3058, 0.5, 0.5451], ["O", "1b", 0.3102, 0.5, 0.6655], ["O", "1b", 0.3417, 0.5, 0.7827], ["O", "1b", 0.3438, 0.5, 0.4268], ["O", "1b", 0.4635, 0.5, 0.3174], ["O", "1b", 0.5265, 0.5, 0.9648], ["O", "1b", 0.5485, 0.5, 0.2056], ["O", "1b", 0.5545, 0.5, 0.0827], ["O", "1b", 0.711, 0.5, 0.6464], ["O", "1b", 0.716, 0.5, 0.521], ["O", "1b", 0.7479, 0.5, 0.7728], ["O", "1b", 0.7666, 0.5, 0.3937], ["O", "1b", 0.7926, 0.5, 0.8976], ["O", "1b", 0.8311, 0.5, 0.2674], ["O", "1b", 0.8494, 0.5, 0.0217], ["O", "1b", 0.863, 0.5, 0.145], ["O", "1b", 0.9961, 0.5, 0.6066], ["O", "2c", 0.003, 0.166, 0.6064], ["O", "2c", 0.0105, 0.3344, 0.5449], ["O", "2c", 0.014, 0.3332, 0.6681], ["O", "2c", 0.0183, 0.1665, 0.4834], ["O", "2c", 0.0206, 0.1664, 0.7293], ["O", "2c", 0.0428, 0.3328, 0.4215], ["O", "2c", 0.0468, 0.3329, 0.791], ["O", "2c", 0.0773, 0.1677, 0.3579], ["O", "2c", 0.0812, 0.168, 0.8536], ["O", "2c", 0.0902, 0.3324, 0.9156], ["O", "2c", 0.1121, 0.3331, 0.295], ["O", "2c", 0.1232, 0.1679, 0.9787], ["O", "2c", 0.1378, 0.1669, 0.2303], ["O", "2c", 0.1419, 0.333, 0.0418], ["O", "2c", 0.1466, 0.333, 0.1671], ["O", "2c", 0.1499, 0.1688, 0.1042], ["O", "2c", 0.307, 0.2624, 0.5773], ["O", "2c", 0.3106, 0.2381, 0.638], ["O", "2c", 0.3122, 0.2409, 0.5179], ["O", "2c", 0.3208, 0.2614, 0.6985], ["O", "2c", 0.3246, 0.2598, 0.4596], ["O", "2c", 0.3348, 0.233, 0.7588], ["O", "2c", 0.3638, 0.2664, 0.8179], ["O", "2c", 0.3855, 0.2453, 0.4027], ["O", "2c", 0.4425, 0.2237, 0.8748], ["O", "2c", 0.4725, 0.2343, 0.3458], ["O", "2c", 0.5034, 0.2647, 0.9323], ["O", "2c", 0.5158, 0.262, 0.2889], ["O", "2c", 0.5359, 0.247, 0.9923], ["O", "2c", 0.5441, 0.2375, 0.2306], ["O", "2c", 0.5508, 0.2533, 0.0511], ["O", "2c", 0.5533, 0.2586, 0.1709], ["O", "2c", 0.5568, 0.244, 0.1112], ["O", "2c", 0.7079, 0.3332, 0.5842], ["O", "2c", 0.7115, 0.1661, 0.6468], ["O", "2c", 0.7136, 0.1671, 0.5208], ["O", "2c", 0.7211, 0.3339, 0.7097], ["O", "2c", 0.7383, 0.332, 0.4584], ["O", "2c", 0.7434, 0.1664, 0.7729], ["O", "2c", 0.7616, 0.167, 0.3941], ["O", "2c", 0.7718, 0.3321, 0.8356], ["O", "2c", 0.7912, 0.1664, 0.8978], ["O", "2c", 0.7923, 0.3322, 0.3305], ["O", "2c", 0.825, 0.3338, 0.9604], ["O", "2c", 0.8309, 0.1652, 0.2679], ["O", "2c", 0.8511, 0.167, 0.0217], ["O", "2c", 0.8588, 0.333, 0.206], ["O", "2c", 0.8642, 0.1667, 0.1446], ["O", "2c", 0.8661, 0.3326, 0.0832]]}}, "notes_on_the_results": {"notes": ["It was stopped before it finished."]}, "run_times": {"this_calculation": ["The learned potential PET-MAD, first guess at the structure, which DFT may not use (291 atoms): 5.5 min on 4 vCPUs (AMD EPYC).", "VASP, vdW-DF3-opt2 single point (291 atoms, 6 k-points, spin-polarised, light settings): 4.7 h on 32 vCPUs (AMD EPYC).", "The learned potential PET-OMat, finite-difference Hessian to precondition DFT's relaxation (291 atoms): 8.8 min on 4 vCPUs (Intel Xeon).", "VASP, vdW-DF3-opt2 relaxation, unfinished (291 atoms, 6 k-points): 5.0 h on 32 vCPUs (Intel Xeon).", "VASP, vdW-DF3-opt2 single point, unfinished (291 atoms, 6 k-points, spin-polarised, light settings): 10 h on 32 vCPUs (AMD EPYC).", "Together these used 631 vCPU-hours."]}}